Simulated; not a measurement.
{"formula": "Al4(P2S6)3", "space_group": "C2", "property": "one free layer's structure and bands, and the energy to peel it off the crystal", "method": {"name": "r²SCAN+rVV10, with HSE06 for the gap that is marked so", "program": "dft", "known_error": "In our tests its exfoliation energies lay within the wide scatter of measurements for three crystals and 35% under the one measurement for a fourth, the gaps of 11 monolayers were on average a fifth narrower than tunnelling spectra give on a substrate (which itself narrows them), and the ionisation energies of three dichalcogenides were within 0.15 eV of the usual values on a substrate, so that with the narrow gaps their affinities came out 0.4 to 0.6 eV too large, while wide-gap BN's ionisation energy was 1.5 eV too small. Those tests were all without HSE06."}, "notes": ["The layer's values leave out spin–orbit coupling.", "The shortest contact between the crystal's layers is S–S.", "The layer was relaxed with about 14 Å of vacuum between its images, keeping its symmetry, and wasn't tested for distortions or unstable vibrations. Its cell is converged to about 0.3% by its stress, with any steps made between relaxations in fixed cells.", "The space group and the ground state are the bulk crystal's, as are the sizes of the errors in the later notes, though their warnings about the method hold for the layer too.", "The remaining notes are on the crystal's structure and ground state.", "The gap in r²SCAN+rVV10 is typically 20 to 30% too narrow, by our tests."], "structure": {"free_layer": {"layer_group_in_its_standard_setting": "p321", "cell": {"a": 10.15, "b": 10.15, "gamma": 120.0}, "columns": ["element", "x", "y", "height_Å"], "atoms": [["Al", 0.0, 0.0, 0.0], ["Al", 0.0, 0.348, 0.0], ["Al", 0.348, 0.0, 0.0], ["Al", 0.652, 0.652, 0.0], ["P", 0.3382, 0.3302, -1.081], ["P", 0.6698, 0.008, -1.081], ["P", 0.992, 0.6618, -1.081], ["P", 0.008, 0.6698, 1.081], ["P", 0.3302, 0.3382, 1.081], ["P", 0.6618, 0.992, 1.081], ["S", 0.1034, 0.5537, -1.629], ["S", 0.4463, 0.5497, -1.629], ["S", 0.4503, 0.8966, -1.629], ["S", 0.4365, 0.2084, -1.582], ["S", 0.7719, 0.5635, -1.582], ["S", 0.7916, 0.2281, -1.582], ["S", 0.1051, 0.2239, -1.492], ["S", 0.1188, 0.8949, -1.492], ["S", 0.7761, 0.8812, -1.492], ["S", 0.2239, 0.1051, 1.492], ["S", 0.8812, 0.7761, 1.492], ["S", 0.8949, 0.1188, 1.492], ["S", 0.2084, 0.4365, 1.582], ["S", 0.2281, 0.7916, 1.582], ["S", 0.5635, 0.7719, 1.582], ["S", 0.5497, 0.4463, 1.629], ["S", 0.5537, 0.1034, 1.629], ["S", 0.8966, 0.4503, 1.629]], "relaxed_in": "r²SCAN+rVV10"}, "bulk_crystal": {"cell": {"a": 17.579, "b": 10.151, "c": 6.72, "beta": 106.94}, "sites": [["Al", "2a", 0, 0, 0], ["Al", "2a", 0, 0.349, 0], ["Al", "4c", 0.1741, 0.5222, 0.0011], ["P", "4c", 0.015, 0.6827, 0.1686], ["P", "4c", 0.1462, 0.1757, 0.8326], ["P", "4c", 0.1881, 0.1874, 0.1693], ["S", "4c", 0.08, 0.8466, 0.2535], ["S", "4c", 0.0773, 0.0158, 0.7556], ["S", "4c", 0.0784, 0.1773, 0.2327], ["S", "4c", 0.0853, 0.5127, 0.2326], ["S", "4c", 0.087, 0.6712, 0.7556], ["S", "4c", 0.0859, 0.3555, 0.7675], ["S", "4c", 0.246, 0.3584, 0.2469], ["S", "4c", 0.2467, 0.1782, 0.7478], ["S", "4c", 0.2485, 0.5214, 0.7484]], "relaxed_in": "r²SCAN+rVV10", "starting_structure": "a calculated one from the Materials Project"}}, "values": {"exfoliation_energy_meV_per_Å2": 16.3, "exfoliation_energy_meV_per_atom": 52, "layer_band_gap_eV": 2.67, "layer_band_gap_hse06_eV": 3.33, "layer_ionisation_energy_eV": 6.49, "layer_electron_affinity_eV": 3.82, "layer_magnetic_order": "none", "layer_thickness_between_outermost_nuclei_Å": 3.26, "layer_strain_when_freed_percent": 0.0, "layer_spacing_in_the_crystal_Å": 6.43, "shortest_contact_between_layers_Å": 3.71}, "ground_state": {"method": "r²SCAN+rVV10", "program": "dft", "energy_above_hull_meV_per_atom": 0, "magnetic_order": "none"}, "notes_on_the_results": {"notes": ["Whether the layer's gap is direct is left open, since its cell is nearly 3 copies of a smaller one.", "In HSE06, by the DFT code, at the same positions and without spin–orbit coupling, the layer's gap is 3.33 eV. The crystal's gap in HSE06 is 3.21 eV."]}, "run_times": {"this_property": ["r²SCAN+rVV10 single point, 8 runs (28 atoms): from 13 s to 48 s (both of those: 45 k-points) on 16 vCPUs, summing to 4.0 min.", "r²SCAN+rVV10 single point (28 atoms, 9 k-points, cell with vacuum): 2.2 min on 4 vCPUs (Intel Xeon).", "r²SCAN+rVV10 relaxation in a fixed cell, 2 runs (28 atoms, 9 k-points, cell with vacuum, 4 steps): 47 to 54 s each on 16 vCPUs (AMD EPYC).", "r²SCAN+rVV10 single point with band energies, 2 runs (28 atoms, 9 k-points, cell with vacuum): 48 s (bands at 16 k-points) and 94 s (bands at 28 k-points) on 16 vCPUs (AMD EPYC).", "HSE06 single point with band energies, 2 runs (28 atoms): 2.6 min (4 k-points, bands at 1 k-point, cell with vacuum) and 4.1 min (30 k-points, bands at 3 k-points) on 32 vCPUs (AMD EPYC).", "Together these used 5.8 vCPU-hours."]}}